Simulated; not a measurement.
{"formula": "C2H6O2S", "space_group": "Cmcm", "property": "orbital make-up of the electronic states", "method": {"name": "r²SCAN+rVV10, with Löwdin's projections of the states", "program": "our DFT code", "known_error": "In our tests on 61 crystals, our DFT code and VASP agreed within 0.05 eV on a centre and 1 point on a share nine times in ten, but another choice of orbitals often changes a share by 10 to 60% of itself, and typically moves a centre by 0.1 eV, or by 0.3 for an early metal's d and 0.7 for a metal's p."}, "notes": ["Our DFT code projects the states on free atoms' orbitals, made orthogonal by Löwdin's method, and our own script averages over energy, so counts and shares are approximate.", "A shell's centre is the mean energy of the middle 80% of its filled states, over all its element's atoms, and its marks are the means around their 10% and 90% points. Its count includes its share of the bonds, so a formally empty shell has one too.", "What a shell has below the lowest energy that is counted, as in the 2s bands of N, O and F, is left out, so its count can be short.", "Energies are from the valence-band top, and states are counted down to −12 eV. A shell may have gaps between its marks, so its centre is a mean and needn't be a level. Weight in a distant band can pull a mark far out, and the centre too.", "The shares of the highest filled and the lowest empty state are means over any states that are degenerate with them. Those within 0.3 eV can differ, since a flatter band nearby can outweigh that state.", "The remaining notes are on the crystal's structure and ground state.", "In a crystal of molecules, the gap in r²SCAN+rVV10 was typically 35 to 45% narrower than by G₀W₀ in our tests."], "caution": "Some of these results are doubtful; see the notes after them.", "structure": {"cell": {"a": 7.036, "b": 7.903, "c": 7.06}, "sites": [["C", "8f", 0, 0.2172, 0.0541], ["H", "8f", 0, 0.2963, 0.5725], ["H", "16h", 0.1275, 0.1394, 0.0607], ["O", "8g", 0.1756, 0.4519, 0.25], ["S", "4c", 0, 0.3548, 0.25]], "relaxed_in": "r²SCAN+rVV10", "starting_structure": "a measured one, of the deuterated compound, from the Crystallography Open Database"}, "values": {"filled_shells": {"C 2p": {"electrons_per_atom": 3.4, "centre_eV": -3.87, "lower_mark_eV": -6.0, "upper_mark_eV": -1.2}, "H 1s": {"electrons_per_atom": 0.6, "centre_eV": -4.36, "lower_mark_eV": -8.1, "upper_mark_eV": -2.6}, "O 2p": {"electrons_per_atom": 4.8, "centre_eV": -2.03, "lower_mark_eV": -5.6, "upper_mark_eV": -0.4}, "S 3p": {"electrons_per_atom": 1.6, "centre_eV": -5.38, "lower_mark_eV": -7.2, "upper_mark_eV": -3.6}}, "shares_within_0.3_eV_of_the_valence_band_top_percent": {"O 2p": 62, "C 2p": 30, "H 1s": 2, "S 3p": 1, "the rest": 6}, "shares_within_0.3_eV_of_the_conduction_band_bottom_percent": {"S 3p": 27, "H 1s": 18, "C 2p": 13, "O 2p": 8, "the rest": 34}, "shares_of_the_highest_filled_state_percent": {"O 2p": 60, "C 2p": 32, "H 1s": 2, "S 3p": 1, "the rest": 5}, "shares_of_the_lowest_empty_state_percent": {"H 1s": 34, "S 3p": 12, "O 2p": 7, "C 2p": 2, "the rest": 46}}, "ground_state": {"method": "r²SCAN+rVV10", "program": "our DFT code", "energy_above_hull_meV_per_atom": 149, "magnetic_order": "none"}, "notes_on_the_results": {"notes": ["The rest of the states lies in shells that aren't named, such as most elements' outer s, or in no orbital, as between the atoms. At the lowest empty state it is so large that the named shells are a poor description."]}, "run_times": {"this_property": ["Our DFT code, r²SCAN+rVV10 single point with density of states (22 atoms, 100 k-points, 968-point k-mesh for the density of states): 13 s on 16 vCPUs (AMD EPYC)."]}}